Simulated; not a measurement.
{"formula": "Ca2GeS4", "space_group": "Pnma", "property": "surface energy and band edges", "of": {"face": "(0 1 0)", "termination": "half a plane of Ca, with S at 0.30 Å beneath it as cut"}, "method": {"name": "r²SCAN+rVV10 on a slab, with HSE06 for the band edges that are marked so", "program": "dft", "known_error": "In our tests on ten faces, ionisation energies were on average 0.4 eV off in HSE06 and 0.8 in r²SCAN, and up to 1.1 and 1.7 too low (MgO), and seven faces' affinities 0.3 and 0.4 eV off on average, and up to 0.9 and 1.2; the surface energy is untested."}, "notes": ["The band edges are the crystal's own, and leave out the face's states in the gap.", "The cut leaves half of one plane on each side, and a face that ends in a whole plane can have very different values.", "The cut breaks 11.7 Ca–S (2.78 to 2.85 Å) bonds per nm², for the two new faces together.", "The slab is bare and stoichiometric. A learned potential (PET-OMat) chose its cut and starting positions, from which r²SCAN+rVV10 relaxed it, with its middle held. A reconstruction may have been missed.", "The remaining notes are on the crystal's structure and ground state.", "The gap in r²SCAN+rVV10 is typically 20 to 30% too narrow, by our tests."], "caution": "Some of these results are doubtful; see the notes after them.", "structure": {"cell": {"a": 13.603, "b": 8.171, "c": 6.305}, "sites": [["Ca", "4a", 0, 0, 0], ["Ca", "4c", 0.2268, 0.25, 0.4825], ["Ge", "4c", 0.4069, 0.25, 0.9074], ["S", "4c", 0.0582, 0.25, 0.7296], ["S", "4c", 0.4076, 0.25, 0.2554], ["S", "8d", 0.169, 0.5368, 0.2601]], "relaxed_in": "r²SCAN+rVV10", "starting_structure": "a calculated one from the Materials Project", "slab": {"atoms": 84, "thickness_A": 24.5, "surface_cell": {"a": 6.3, "b": 13.6, "gamma": 90.0}}}, "values": {"surface_energy_J_per_m2": 0.78, "ionisation_energy_eV": 5.98, "electron_affinity_eV": 3.03, "ionisation_energy_hse06_eV": 6.38, "electron_affinity_hse06_eV": 2.67, "gap_at_face_eV": 2.47, "filled_surface_states_above_valence_top_eV": 0.48, "tensile_surface_stress_averaged_over_directions_N_per_m": 0.8, "outer_atoms_move_out_from_slab_middle_A": {"Ca": -0.57}}, "ground_state": {"method": "r²SCAN+rVV10", "program": "dft", "energy_above_hull_meV_per_atom": 0, "magnetic_order": "none"}, "notes_on_the_results": {"notes": ["Relaxing moves S atoms by up to 1.2 Å, so the values are of a face that has rearranged, and may no longer end as it was cut.", "Another cut of this face gives 0.75 J/m², as the mean of its two sides.", "The remaining notes are on the crystal's structure and ground state.", "Learned potentials relaxed some other structures of this formula and put them higher, and DFT didn't calculate them, so one may still be lower."]}, "run_times": {"this_property": ["The learned potential PET-OMat, first guess at the structure, which DFT may not use (28 atoms): 7 s on 4 vCPUs (Intel Xeon).", "The learned potential PET-OMat, screening and relaxations of candidate slabs, 4 runs (at most 128 atoms): from 80 s (1 face) to 11 min (13 faces) on 16 vCPUs (AMD EPYC), summing to 20 min.", "r²SCAN+rVV10 relaxation in a fixed cell, 10 runs (cell with vacuum): from 38 s (56 atoms, 6 k-points, 9 steps) to 7.0 min (168 atoms, 4 k-points, 6 steps) on 16 vCPUs, summing to 22 min.", "r²SCAN+rVV10 single point, 17 runs: from 8 s (56 atoms, 2 k-points, cell with vacuum) to 4.3 min (168 atoms, 4 k-points, cell with vacuum) on 16 vCPUs, summing to 21 min.", "r²SCAN+rVV10 single point, 3 runs (28 atoms): from 35 s (4 k-points, cell with vacuum) to 45 s (24 k-points) on 4 vCPUs (Intel Xeon), summing to 2.0 min.", "r²SCAN+rVV10 single point with band energies, 5 runs (cell with vacuum): from 86 s (84 atoms, 8 k-points, bands at 14 k-points) to 5.2 min (168 atoms, 4 k-points, bands at 12 k-points) on 16 vCPUs, summing to 16 min.", "r²SCAN+rVV10 single point with band energies (28 atoms, 18 k-points, bands at 1 k-point): 51 s on 4 vCPUs (Intel Xeon).", "HSE06 single point with band energies (28 atoms, 18 k-points, bands at 2 k-points): 36 s on 32 vCPUs (AMD EPYC).", "HSE06 single point, 4 runs (cell with vacuum): from 16 s (28 atoms, 4 k-points) to 3.6 min (112 atoms, 1 k-point) on 16 vCPUs, summing to 7.2 min.", "Together these used 23 vCPU-hours.", "These runs were for 5 cuts of its faces together."]}}